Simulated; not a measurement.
{"formula": "Sr2ZnSi2O7", "space_group": "P-42_1m", "property": "point defect", "of": {"defect": "Li on Sr's site"}, "method": {"name": "r²SCAN supercell at one k-point, searched from several starting structures in PBEsol, corrected for its size, and set against HSE06's band edges", "program": "VASP 6.6.1, with our DFT code for the band edges and the permittivity, and pydefect 0.10.1 for the correction", "known_error": "Twenty-four acceptors' levels were 0.26 eV from measured ones on average, and mostly too deep, and localised holes were up to 0.8 eV too deep; formation energies were 0.5 eV off for Schottky and Frenkel pairs, nearly all in halides, and a like calculation of neutral oxygen vacancies was 0.8 eV off."}, "notes": ["Charges from +1 to −1 were calculated, in a supercell of 48 atoms whose images lie 9.5 Å apart. There, at one mean-value k-point, away from Γ, VASP relaxed nine defect structures with PBEsol, and then, with r²SCAN, the best at each charge that the defect held. A relaxation stops, often at its first step in the second functional, once it is predicted to gain under 4 meV more in the first or 8 meV in the second, and that gain is counted. One that runs out of steps may have up to 50 meV left. The size correction (after Kumagai and Oba) uses a static permittivity of 6.9 to 8.8 by axis.", "The remaining notes are on the crystal's structure and ground state.", "The gap in r²SCAN is typically 20 to 30% too narrow, by our tests."], "caution": "Some of these results are doubtful; see the notes after them.", "structure": {"cell": {"a": 8.002, "c": 5.169}, "sites": [["Sr", "4e", 0.1655, 0.6655, 0.4931], ["Zn", "2a", 0, 0, 0], ["Si", "4e", 0.3613, 0.8613, 0.0529], ["O", "2c", 0, 0.5, 0.8393], ["O", "4e", 0.3603, 0.8603, 0.7432], ["O", "8f", 0.0799, 0.1903, 0.8012]], "relaxed_in": "r²SCAN", "starting_structure": "a calculated one from the Materials Project"}, "values": {"host_band_gap_eV": 5.81, "stable_charges": [0, -1], "further_charges_may_be_stable": true, "transition_levels": [{"charges": "0/-1", "above_valence_band_eV": 1.23, "below_conduction_band_eV": 4.58, "kind": "hole localised at the defect"}], "formation_energy_with_fermi_level_at_valence_band_top_eV": {"0": 2.31, "-1": 3.54}, "formation_energy_with_fermi_level_in_mid_gap_eV": 0.63, "growth_for_these_energies": {"favours_the_defect": "most", "chemical_potentials_from_elements_at_0_K_eV": {"Li": -3.14, "Sr": -6.21}, "in_equilibrium_with": ["O₂ gas at 1000 K and 1 bar", "solid SiO₂ from the Materials Project", "solid Li₂ZnSiO₄ from the Materials Project"]}, "unpaired_electrons": {"0": 1, "-1": 0}, "capture_of_a_carrier": {"charge_before": 0, "captures": "electron", "zero_phonon_line_eV": 4.58, "relaxation_energy_eV": 1.17, "mean_phonon_energy_meV": 76, "huang_rhys_factor": null, "classical_barrier_to_nonradiative_capture_eV": 2.49, "emission_peak_if_radiative_eV": 3.41, "emission_width_at_300_K_eV": 0.74}}, "ground_state": {"method": "r²SCAN", "program": "our DFT code", "energy_above_hull_meV_per_atom": 0, "magnetic_order": "none"}, "notes_on_the_results": {"notes": ["Aligned by the mean electrostatic potential, HSE06's valence-band top lies 0.91 eV below r²SCAN's, and its conduction-band bottom 0.31 eV above r²SCAN's, whose gap is 4.59 eV with the supercell's settings. Unless it is said below, a deep level stays put while those edges move, so its depth changes by that edge's shift.", "At the level (0/−1) the hole is localised on a single O (one with 1 Li, 1 Si, 1 Sr and 1 Zn neighbours). Its energy is taken from the orbital that it empties, in the distorted cell with that orbital filled, since r²SCAN would spread it out, and moves with the valence-band top from r²SCAN to HSE06. It isn't known whether the defect can turn positive, since no starting structure put a second hole into the first one's distortion.", "At a charge of −1, it has 3 O at 1.90 to 2.09 Å, where Sr had 8 O at 2.55 to 2.78 Å (of which 5 O are now 3.08 to 3.61 Å away), and lies 0.8 Å off the site. At a charge of 0 the defect has the localised hole. 63% of its orbital is on one O, with 11% on one Zn and 17% in all on two more O nearby. The first O's bond to Si, of 1.63 Å, lengthens by 0.05 Å, its bond to Zn, of 1.95 Å, hardly changes, its bond to Li, of 2.09 Å, lengthens by 1.09 Å, and its bond to Sr, of 2.76 Å, lengthens by 0.07 Å. The O moves 0.38 Å relative to those neighbours.", "At a charge of 0 the defect can capture an electron from the conduction-band bottom, which frees 4.58 eV. The atoms then move, by 4.4 amu^½ Å in mass-weighted distance, and give 1.17 eV to phonons, so the emission peaks at 3.41 eV. Of that relaxation, 0.54 eV is the correction for the cell's size, mostly for the ions' polarisation beyond it. The motion and its forces are only those within the cell. By the forces that set off that motion, the phonons' mean energy is 76 meV, and so the Huang–Rhys factor is 15. That makes the band 0.70 eV wide at half its height in the cold, and 0.74 eV at 300 K. The two states' parabolas cross 2.5 eV up, which is the classical barrier to capture without light. Any error in HSE06's gap passes into these energies. Stiff modes rule the phonons' mean energy, and far softer ones the atoms' motion, so that Huang–Rhys factor can't be trusted. In our tests in GaN, this method's emission peaks were 0.15 to 0.9 eV too low.", "By this method a hole also traps itself in the perfect crystal, by 0.59 eV, so no more than the rest of its depth binds it to the defect.", "With the Fermi level at the valence-band top, the formation energy is 3.55 eV at a charge of +1. By these runs that charge is never stable, and in a larger cell the defect may not keep it.", "O₂ is taken as no richer than at 1000 K and 1 bar, and all else is at 0 K. With the Fermi level less than 2.27 eV below the conduction-band bottom its energy is below zero, so it would form until it had pushed the Fermi level back.", "Only the nearest neighbours are listed, so longer bonds may be left out. HSE06 often makes so wide a gap too narrow, by a few tenths of an eV or, in the widest, by over 2 eV, so levels may lie further from one edge or both than is given, and one just inside the true gap may be missed. The edges' error also passes into the formation energies of charged states, and of those with a shallow or localised carrier."]}, "run_times": {"this_property": ["Our DFT code, r²SCAN single point (24 atoms, 24 k-points): 7 s on 4 vCPUs (AMD EPYC 9R45).", "Our DFT code, HSE06 single point (24 atoms, 16 k-points): 37 s on 16 vCPUs (Intel Xeon).", "Our DFT code, r²SCAN single point with band energies (24 atoms, 54 k-points, bands at 4 k-points): 20 s on 4 vCPUs (Intel Xeon).", "Our DFT code, r²SCAN DFPT Γ-point phonons, permittivity and Born charges with their ground state (24 atoms, 24 k-points, further k-points of its own for the field's response): 2.5 min on 4 vCPUs (Intel Xeon 6975P-C).", "pydefect, finite-size charge corrections, 16 runs: 1 to 3 s each on 4 vCPUs (AMD EPYC), summing to 32 s.", "Its runs, timed or not, include those on the perfect crystal, and any on an element, but not those behind its hull of competing phases."]}}